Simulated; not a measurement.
{"material": "amorphous SiO₂/largely crystalline HfO₂ with an oxide layer of 75% Pm and 25% W", "family": "dipole layers between amorphous silica and largely crystalline hafnia", "design": {"dopant": "W", "codopant": "Pm", "share": 75}, "added_cations_1e14_per_cm2": {"Pm": 5.44, "W": 1.81}, "method": "Learned potentials made this structure. NEP89 quenched the two films, and PET-MAD relaxed them, and then, with every mass set to 25 u, melted the middle of the stack at 5000 K, held it at 3200 K for 4.5 ps, cooled it to 1400 K in 9 ps and then to 100 K, and relaxed it. r²SCAN in our DFT code at 500 eV (PAW, Γ point, dipole correction) then relaxed it for up to 12 steps, towards 0.12 eV/Å. Atoms tagged 0 stayed where the potentials put them, and those tagged 2 moved as one body. The undoped stacks' and crystalline oxides' values were calculated beforehand in our DFT code, with the same PAW files. A threshold shift is the vacuum step of a blank, which is the same stack with a layer of HfO₂, less this stack's. The learned potential is poor for open 4f shells, so it melted La in place of Pm, and only the DFT relaxation tells the two apart. There Pm is trivalent, with its 4f electrons held in the core, so their levels are left out of the gap.", "check_against_measurements": "This method missed its check: for six elements, differences between mean shifts were 0.32 V off, where 0.25 was allowed and predicting no change gives 0.44. That supports a large change's direction, and not its size. The other quantities are unchecked. No measured shift was compared for Pm. No measured shift was compared for W.", "limits": "There is no silicon channel, gate metal or fixed charge, and the layer was put at the interface by hand. The potentials have no explicit long-range electrostatics. PET-MAD's energies favour large dipoles more than r²SCAN's do, so it probably exaggerates differences between layers. The slab's free faces can set its gap. The melt's height is fixed by an assumed volume for each oxide, which the added thickness mostly repeats.", "note": "This is one small glass. Its step scatters from glass to glass by 0.6 to 1.2 V, depending on the layer, so only the mean of many is a prediction. A state's shares are as our DFT code divides it among the atoms, and another division would give other shares.", "caution": "Some of these results are doubtful; see the notes after them.", "zero_of_the_shifts": "The blank only adds HfO₂ to HfO₂, which should shift nothing, yet its vacuum step lies 0.26 ± 0.05 V from that of the stack with no layer, for an unknown cause. So the zero of these shifts is unsure by about that much, and those from the blank were mostly more negative than the measured ones.", "threshold_shift_of_all_cells_V": {"mean": -0.418, "standard_error": 0.075, "cells": 128, "mean_from_the_stack_with_no_layer": -0.153}, "r2SCAN": {"vacuum_step_hafnia_less_silica_eV": 0.972, "slab_gap_eV": 3.17, "highest_filled_state_shares": {"Si": 0.0, "O": 0.95, "Hf": 0.05, "Pm": 0.0, "W": 0.0}, "lowest_empty_state_shares": {"Si": 0.26, "O": 0.69, "Hf": 0.0, "Pm": 0.03, "W": 0.02}, "threshold_shift_V": -2.516, "largest_force_left_eV_per_angstrom": 0.315, "dopants": {"Pm": {"effective_coordination_number": 5.01, "oxygen_bond_angstrom": 2.337, "share_of_its_oxygens_on_Si": 0.42, "share_of_its_oxygens_on_Hf": 0.5}, "W": {"effective_coordination_number": 3.99, "oxygen_bond_angstrom": 1.795, "share_of_its_oxygens_on_Si": 0.33, "share_of_its_oxygens_on_Hf": 0.0}}, "Si_O_Si_bridges": 42, "oxygens_on_one_Si": 12, "O_O_bonds": 0}, "structure_from_the_learned_potentials": {"cell_angstrom": [10.5, 10.5, 30.0], "elements": "Si O Si Si Si O O O O Si O O Si O O O O O Si O O Si O O Si Si O Si O Si O O O O Si O O Si O Si O O O Si Si O Si Si Si O Si O O O Si O O O O O O O O Si O O O O O Si O O Hf O Hf O O O O O O Hf O O O Hf Hf O Hf O O Hf Hf Hf O O Hf O Hf O O Hf Hf Hf O Hf O O O Hf O O Hf Hf Hf O O O O O O Hf O O Hf O O O O O O O O O O Hf O O Hf Hf O O O O O O O O O O Pm O W Pm O O O O Pm W Pm O Pm Pm O O O", "tags": "00001001110001000001110011011001110110111000011011000011100110111100100022121212221221212222211121112112212222112212212112211122222111111211111111111111111111111111111", "positions_angstrom": [[8.664, 9.329, 6.407], [10.185, 8.838, 6.346], [7.684, 6.596, 6.26], [7.259, 2.282, 8.686], [7.814, 8.953, 11.812], [2.057, 10.131, 6.328], [5.978, 1.662, 7.892], [1.085, 3.834, 12.331], [2.151, 6.041, 12.227], [2.735, 2.357, 9.276], [9.453, 3.037, 5.413], [3.985, 9.291, 7.803], [4.941, 5.082, 6.433], [8.192, 0.025, 11.915], [10.035, 4.465, 7.662], [1.264, 8.725, 8.391], [8.048, 9.364, 7.927], [1.68, 3.224, 8.459], [7.469, 8.053, 8.726], [1.501, 2.759, 15.058], [3.343, 7.416, 9.458], [2.376, 7.384, 13.15], [6.226, 5.941, 5.917], [8.746, 0.332, 5.796], [5.309, 4.405, 9.423], [0.771, 5.402, 11.581], [8.416, 2.32, 7.57], [8.254, 1.555, 11.388], [4.14, 3.171, 9.633], [5.539, 1.998, 6.346], [4.389, 0.881, 6.076], [9.849, 5.659, 12.305], [0.764, 7.022, 10.403], [7.625, 1.345, 9.906], [3.386, 0.126, 7.117], [2.074, 1.999, 10.725], [0.529, 4.687, 10.108], [2.026, 5.938, 6.28], [6.297, 8.659, 12.372], [4.789, 9.28, 12.082], [6.804, 3.759, 9.143], [6.88, 1.986, 5.423], [7.811, 8.13, 5.658], [4.512, 8.522, 9.104], [0.859, 4.606, 8.576], [9.759, 2.174, 11.209], [7.73, 4.313, 15.622], [1.22, 8.806, 6.77], [0.799, 2.346, 11.781], [5.495, 4.98, 10.904], [9.922, 4.499, 6.033], [8.8, 5.603, 5.638], [1.813, 5.718, 7.881], [5.887, 7.891, 8.585], [10.144, 8.42, 13.84], [0.936, 1.219, 12.901], [6.636, 3.056, 15.92], [4.932, 5.23, 8.036], [3.539, 5.602, 5.814], [3.673, 8.242, 12.637], [4.328, 3.38, 14.18], [0.9, 5.006, 5.517], [4.69, 9.387, 10.434], [1.757, 7.538, 9.352], [7.883, 8.233, 10.31], [8.821, 8.22, 12.833], [4.967, 3.49, 6.122], [1.839, 7.519, 6.027], [7.276, 2.615, 12.153], [8.409, 1.913, 5.999], [7.998, 6.759, 7.874], [3.024, 1.074, 8.361], [6.239, 5.263, 23.061], [7.35, 3.513, 22.771], [4.709, 10.348, 20.455], [10.072, 0.011, 22.573], [8.457, 3.378, 18.895], [7.681, 1.764, 24.585], [3.157, 0.157, 19.275], [4.872, 1.761, 24.537], [10.071, 3.506, 22.569], [3.574, 0.01, 24.16], [0.586, 3.737, 18.796], [2.102, 0.01, 22.768], [7.352, 0.015, 22.771], [3.045, 7.166, 16.642], [0.987, 1.76, 23.05], [6.055, 5.311, 20.83], [0.989, 8.76, 23.053], [2.43, 8.762, 24.583], [2.43, 1.763, 24.576], [8.826, 3.511, 24.158], [0.989, 5.259, 23.051], [9.892, 3.48, 20.416], [8.547, 1.757, 20.864], [8.741, 8.806, 20.606], [6.24, 8.765, 23.059], [8.54, 0.199, 18.838], [9.856, 7.013, 20.462], [8.584, 7.014, 18.855], [4.823, 0.013, 22.577], [4.718, 7.004, 20.344], [1.963, 5.222, 19.185], [8.826, 0.013, 24.16], [7.683, 5.262, 24.587], [2.04, 8.776, 19.309], [10.124, 1.762, 24.529], [4.873, 5.262, 24.536], [2.101, 7.01, 22.769], [6.236, 1.764, 23.06], [8.742, 5.235, 20.627], [10.216, 9.91, 14.509], [3.575, 7.01, 24.161], [3.572, 3.51, 24.16], [9.866, 0.065, 20.467], [10.069, 7.01, 22.569], [4.873, 8.76, 24.533], [1.869, 5.444, 17.034], [2.43, 5.26, 24.582], [0.757, 8.81, 20.972], [5.672, 1.784, 20.857], [8.829, 7.011, 24.161], [7.683, 8.767, 24.586], [6.039, 8.712, 20.869], [4.695, 3.705, 20.424], [3.504, 5.403, 20.636], [4.822, 7.011, 22.576], [10.124, 5.259, 24.526], [4.822, 3.511, 22.578], [2.102, 3.512, 22.764], [10.125, 8.756, 24.529], [3.537, 8.632, 20.708], [1.879, 8.649, 17.18], [0.821, 7.04, 19.114], [0.651, 1.757, 20.812], [7.347, 8.795, 19.103], [3.887, 2.38, 16.792], [7.351, 7.014, 22.776], [7.259, 1.77, 19.358], [7.419, 5.239, 19.082], [6.082, 7.031, 18.769], [3.359, 7.034, 18.697], [6.045, 10.499, 18.982], [0.752, 5.198, 20.922], [0.578, 10.2, 18.869], [6.995, 5.197, 14.404], [4.586, 5.178, 16.418], [1.026, 8.274, 12.984], [2.541, 0.218, 15.058], [7.707, 8.86, 17.082], [6.616, 7.263, 16.005], [3.139, 3.394, 19.261], [1.063, 1.032, 14.826], [1.805, 1.771, 18.26], [9.15, 3.877, 15.082], [2.441, 6.8, 14.649], [0.231, 0.951, 16.459], [4.652, 8.029, 16.001], [4.758, 2.452, 12.18], [4.835, 3.514, 15.899], [0.666, 5.022, 15.138], [7.636, 5.239, 16.942], [7.713, 5.044, 12.278], [10.009, 9.225, 16.937], [4.697, 0.308, 12.558], [9.969, 7.366, 15.052], [5.99, 3.552, 18.896]]}, "structure_after_r2SCAN": {"cell_angstrom": [10.5, 10.5, 30.0], "elements": "Si O Si Si Si O O O O Si O O Si O O O O O Si O O Si O O Si Si O Si O Si O O O O Si O O Si O Si O O O Si Si O Si Si Si O Si O O O Si O O O O O O O O Si O O O O O Si O O Hf O Hf O O O O O O Hf O O O Hf Hf O Hf O O Hf Hf Hf O O Hf O Hf O O Hf Hf Hf O Hf O O O Hf O O Hf Hf Hf O O O O O O Hf O O Hf O O O O O O O O O O Hf O O Hf Hf O O O O O O O O O O Pm O W Pm O O O O Pm W Pm O Pm Pm O O O", "tags": "00001001110001000001110011011001110110111000011011000011100110111100100022121212221221212222211121112112212222112212212112211122222111111211111111111111111111111111111", "positions_angstrom": [[8.664, 9.329, 6.407], [10.185, 8.838, 6.346], [7.684, 6.596, 6.26], [7.259, 2.282, 8.686], [7.896, 9.006, 11.789], [2.057, 10.131, 6.328], [5.978, 1.662, 7.892], [1.238, 3.887, 12.264], [2.338, 6.136, 11.95], [2.733, 2.351, 9.282], [9.453, 3.037, 5.413], [3.985, 9.291, 7.803], [4.941, 5.082, 6.433], [8.385, 0.06, 11.86], [10.035, 4.465, 7.662], [1.264, 8.725, 8.391], [8.048, 9.364, 7.927], [1.68, 3.224, 8.459], [7.469, 8.053, 8.726], [1.385, 2.844, 14.896], [3.337, 7.42, 9.445], [2.49, 7.403, 13.004], [6.226, 5.941, 5.917], [8.746, 0.332, 5.796], [5.322, 4.38, 9.425], [0.893, 5.454, 11.544], [8.416, 2.32, 7.57], [8.31, 1.594, 11.384], [4.146, 3.145, 9.617], [5.539, 1.998, 6.346], [4.389, 0.881, 6.076], [10.09, 5.75, 12.443], [0.697, 7.052, 10.36], [7.64, 1.38, 9.916], [3.386, 0.126, 7.117], [2.026, 1.974, 10.682], [0.515, 4.727, 10.097], [2.026, 5.938, 6.28], [6.367, 8.859, 12.324], [4.847, 9.433, 12.041], [6.808, 3.776, 9.052], [6.88, 1.986, 5.423], [7.811, 8.13, 5.658], [4.512, 8.522, 9.104], [0.859, 4.606, 8.576], [9.744, 2.375, 11.19], [7.733, 4.308, 15.417], [1.22, 8.806, 6.77], [0.817, 2.408, 11.754], [5.518, 4.827, 10.941], [9.922, 4.499, 6.033], [8.8, 5.603, 5.638], [1.813, 5.718, 7.881], [5.887, 7.891, 8.585], [10.254, 8.415, 13.759], [0.809, 1.239, 12.829], [6.731, 3.003, 15.719], [4.932, 5.23, 8.036], [3.539, 5.602, 5.814], [3.764, 8.35, 12.605], [4.381, 3.409, 14.142], [0.9, 5.006, 5.517], [4.7, 9.425, 10.388], [1.754, 7.572, 9.384], [7.914, 8.27, 10.284], [8.912, 8.247, 12.779], [4.967, 3.49, 6.122], [1.839, 7.519, 6.027], [7.314, 2.61, 12.178], [8.409, 1.913, 5.999], [7.998, 6.759, 7.874], [3.024, 1.074, 8.361], [6.432, 5.148, 22.834], [7.544, 3.398, 22.543], [4.881, 10.234, 20.234], [10.265, -0.104, 22.346], [8.608, 3.264, 18.697], [7.874, 1.649, 24.357], [3.32, 0.044, 19.078], [5.066, 1.646, 24.309], [10.264, 3.391, 22.341], [3.768, -0.105, 23.932], [0.743, 3.601, 18.576], [2.296, -0.105, 22.54], [7.546, -0.1, 22.544], [3.114, 7.098, 16.423], [1.18, 1.645, 22.822], [6.232, 5.206, 20.583], [1.182, 8.645, 22.825], [2.624, 8.646, 24.355], [2.623, 1.648, 24.348], [9.02, 3.395, 23.93], [1.182, 5.144, 22.823], [10.068, 3.357, 20.202], [8.73, 1.626, 20.63], [8.927, 8.703, 20.404], [6.433, 8.65, 22.832], [8.712, 0.064, 18.604], [10.036, 6.891, 20.258], [8.718, 6.884, 18.708], [5.016, -0.102, 22.349], [4.878, 6.905, 20.096], [2.11, 5.09, 18.955], [9.019, -0.102, 23.932], [7.876, 5.146, 24.359], [2.199, 8.669, 19.087], [10.318, 1.646, 24.302], [5.066, 5.147, 24.308], [2.294, 6.895, 22.541], [6.43, 1.649, 22.832], [8.925, 5.097, 20.444], [10.316, 9.902, 14.455], [3.768, 6.894, 23.933], [3.766, 3.395, 23.932], [10.04, -0.054, 20.26], [10.263, 6.894, 22.342], [5.066, 8.645, 24.305], [1.943, 5.361, 16.808], [2.623, 5.145, 24.354], [0.942, 8.699, 20.744], [5.869, 1.672, 20.624], [9.022, 6.896, 23.933], [7.876, 8.652, 24.359], [6.216, 8.591, 20.625], [4.86, 3.588, 20.199], [3.685, 5.31, 20.358], [5.015, 6.896, 22.348], [10.318, 5.144, 24.298], [5.015, 3.396, 22.35], [2.295, 3.397, 22.537], [10.318, 8.641, 24.301], [3.709, 8.518, 20.482], [1.925, 8.564, 16.942], [0.986, 6.914, 18.911], [0.856, 1.635, 20.554], [7.541, 8.702, 18.908], [3.906, 2.309, 16.685], [7.544, 6.899, 22.549], [7.424, 1.647, 19.137], [7.604, 5.106, 18.918], [6.229, 6.928, 18.481], [3.509, 6.981, 18.445], [6.211, 10.387, 18.758], [0.935, 5.07, 20.691], [0.739, 10.095, 18.66], [6.907, 5.296, 14.368], [4.692, 5.106, 16.42], [1.129, 8.292, 12.878], [2.657, 0.38, 14.864], [7.892, 8.712, 16.887], [6.617, 7.115, 16.099], [3.265, 3.238, 19.133], [1.108, 1.079, 14.738], [1.944, 1.634, 18.202], [9.037, 3.991, 14.534], [2.464, 6.654, 14.434], [0.372, 0.942, 16.409], [4.695, 7.923, 15.708], [4.921, 2.658, 12.152], [4.91, 3.453, 15.864], [0.692, 5.091, 15.001], [7.901, 5.132, 16.77], [8.082, 4.855, 12.527], [10.126, 9.251, 16.772], [4.738, 0.49, 12.39], [10.132, 7.352, 14.969], [6.119, 3.431, 18.632]]}, "notes_on_the_results": {"known_limit": "Where our DFT code holds a lanthanide's 4f shell in the core, it uses pslibrary's PAW files with an added f projector. That projector was set by agreement with VASP, so a repeat in VASP isn't wholly independent. "}, "run_times": ["melt and quench of 2 cells with the learned potential PET-MAD, 64 runs (167 atoms): 3,200 to 5,192 s each on 4 vCPUs (AMD EPYC, Intel Xeon).", "r²SCAN relaxation in our DFT code, 128 runs (167 atoms): 168 to 844 s each on 16 vCPUs (AMD EPYC, Intel Xeon).", "HSE06 single point in our DFT code, 4 runs (167 atoms): 476 to 1,114 s each on 16 vCPUs (AMD EPYC, Intel Xeon)."]}